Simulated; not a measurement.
{"property": "migration barrier of a dopant or an impurity", "host": "Y3Al5O12", "host_structure": "garnet", "guest": "Pd", "defect": "interstitial Pd", "charge": 0, "unpaired_electrons": 0, "choice_of_charge": "A rough first look in r²SCAN tried the charges +2, +1 and 0. This one was taken as the lowest of those over part of the gap. It needn't be the stable one at a given Fermi level.", "definition": "The highest point of the lowest path that was found on which the guest can travel without end in at least one direction, counted from the defect's lowest form (a form is a relaxed local minimum), at a fixed charge and spin. As for diffusion in equilibrium, the path needn't pass through that form, though a guest that starts there has to get out of it first. The guest may take a host atom's site while that atom stays beside it (within 3.3 Å for the lowest form, unless the path has a lower one, and about 4.7 Å on the way, or 0.3 Å more in the larger cell). It leaves out the energy to form the defect, and any trapping at others.", "method": "Plane-wave PAW DFT in our DFT code, on the host's r²SCAN lattice, with the supercell fixed and all atoms free. Forms were relaxed from many starts and joined by climbing-image elastic bands, in r²SCAN at 420 eV, in 80 sites with one mean-value k-point. The search then went on from its low forms and hops in 320 sites with the Γ point. In all it took 143 relaxations and 74 bands in r²SCAN. r²SCAN's barrier is from single points on the deciding structures, at 520 eV with one mean-value k-point. HSE06's adds to each of those the change from r²SCAN to HSE06 in the 80-site cell, where both relaxed the forms and the bands. HSE06 had no search of its own. The barrier has no spin polarisation. Single points at 420 eV, with the searches' k-points, then tested the lowest form and the highest saddle against r²SCAN's triplet and, if that lay under 2.5 eV above, against a start with opposite spins. Warnings about magnetism can come from those. There is no zero-point, thermal, spin–orbit or added dispersion term.", "known_errors": "Against measured barriers of interstitials, r²SCAN missed 13 in covalent semiconductors, mostly silicon, by 0.11 eV on average (at worst 0.75 too low); 5 of H, Li and He in TiO₂, SnO₂ and In₂O₃ by 0.42 eV on average (at worst 1.15 too low); and 10 loosely measured ones, most in nitrides, by 0.43 eV on average (at worst 1.15 too low). HSE06 did about as well. None was of a halogen or in HfO₂, ZrO₂ or Al₂O₃, and a measured barrier can include trapping or be along a harder direction. The search can miss a lower form or path. A second one, with other random starts and twice the effort, moved 3 of 97 barriers by over 0.1 eV. VASP, on the same structures, came within 0.02 eV of 18 r²SCAN barriers of closed-shell defects in hosts with a gap, on average, and 0.11 at worst.", "migration_barrier_eV": {"r2SCAN": 0.36, "HSE06": 0.32}, "r2SCAN_barrier_is_for_travel": "in all three dimensions", "directions": {"about": "These are r²SCAN's as relaxed, and those by extent count from form A. Directions and planes are in the conventional cell, and stand for their equivalents, which together may span more dimensions than one path does. All but the lowest had a lighter search, and so are upper bounds.", "r2SCAN_barriers_by_extent_of_travel_eV": {"in all three dimensions": 0.36}}, "path": {"about": "Structures and energies here are r²SCAN's as relaxed, before the final single points, and energies count from form A. A letter stands for all of a form's copies by symmetry, and a hop may be taken either way. Up to five of the lowest forms are listed, with those on the path. Other atoms than those named may lie well off their sites.", "forms": {"A": {"r2SCAN_energy_eV": 0.0, "is": "Pd between the sites. Nearest to the guest are 2 O at 1.99 to 2.03 Å, 2 Al at 2.23 to 2.35 Å and 1 O at 2.34 Å."}, "B": {"r2SCAN_energy_eV": 0.09, "is": "Pd between the sites. Nearest to the guest are 2 O at 1.99 Å, 2 Al at 2.41 Å and 1 Y at 2.48 Å."}, "C": {"r2SCAN_energy_eV": 0.12, "is": "Pd between the sites. Nearest to the guest are 2 O at 2.02 to 2.03 Å, 1 O at 2.32 Å and 2 Al at 2.35 to 2.48 Å."}, "D": {"r2SCAN_energy_eV": 0.31, "is": "Pd between the sites. Nearest to the guest are 4 O at 2.16 to 2.23 Å, 3 Al at 2.31 to 2.57 Å and 1 Y at 2.62 Å."}, "E": {"r2SCAN_energy_eV": 0.59, "is": "Pd between the sites. Nearest to the guest are 2 O at 2.01 Å, 2 Al at 2.43 Å and 2 Y at 2.43 Å."}}, "hops": [{"hop": 1, "between": ["A", "B"], "largest_moves": "Pd by 1.1 Å and O by 1.0 Å", "r2SCAN_energies_along_it_eV": [0.0, 0.18, 0.31, 0.36, 0.21, 0.09]}, {"hop": 2, "between": ["A", "A"], "largest_moves": "Pd by 1.7 Å", "r2SCAN_energies_along_it_eV": [0.0, 0.19, 0.36, 0.31, 0.21, 0.0], "is_the_highest": true}], "a_sequence_of_hops_that_repeats": [1, 1, 2, 2], "at_the_highest_saddle": "Nearest to the guest are 2 O at 2.06 to 2.08 Å, 3 Al at 2.25 to 2.49 Å and 2 O at 2.40 to 2.47 Å."}, "r2SCAN_as_relaxed_by_sites_in_the_supercell_eV": {"80": 0.36, "320": 0.36, "80, for the larger cell's form and saddle": 0.36}, "structures": {"about": "The cells are the host's r²SCAN ones. The atoms are those within 4.5 Å of the guest, in Å from it, as r²SCAN relaxed them. The saddle needn't lie beside the lowest form.", "space_group": "Ia-3d (230)", "conventional_cell_ang": [[12.009, 0.0, 0.0], [0.0, 12.009, 0.0], [0.0, 0.0, 12.009]], "supercell_ang": [[12.009, 12.009, 0.0], [12.009, -12.009, 0.0], [-12.009, 0.0, -12.009]], "lowest_form": ["Pd 0.00 0.00 0.00", "O -1.68 1.07 0.00", "O 1.64 -1.09 -0.48", "Al 0.78 1.72 -1.19", "O -0.57 -1.48 1.72", "Al 0.71 -2.15 0.63", "O 0.99 2.15 0.87", "Al -2.54 -0.20 -0.91", "Y -0.95 1.54 2.18", "O 0.30 0.85 -2.76", "Y 0.62 -1.73 -2.38", "O -1.85 -1.29 -2.14", "O -0.09 -3.08 -0.60", "Al 2.07 1.34 2.05", "O -3.06 -1.39 0.29", "O 2.50 1.72 -1.58", "O 0.92 0.73 3.25", "O -0.05 3.26 -1.34", "O 3.21 0.10 1.48", "Al -2.40 -1.75 2.08", "O 1.89 -2.48 1.85", "O -2.70 0.11 2.66", "Y 3.67 -0.23 -0.95", "Y -2.54 2.86 -0.89", "Y 0.60 -1.69 3.58", "Y -2.41 -3.22 -0.93", "O -3.70 0.94 -1.61", "O -2.88 2.66 1.59", "Al -0.91 1.37 -3.96", "O 3.11 -2.12 -2.22", "O -2.09 -3.57 1.47", "Y 0.56 4.42 0.59"], "highest_saddle": ["Pd 0.00 0.00 0.00", "O -1.51 1.17 0.77", "O 1.92 -0.79 0.20", "Al 1.14 1.92 -0.28", "Al 0.93 -1.69 1.40", "O 0.63 1.19 -1.99", "O -1.77 -1.12 -1.31", "Al -2.49 -0.03 -0.10", "Y 1.18 -1.78 -1.66", "O -0.32 -1.05 2.54", "O 0.25 -2.85 0.22", "O 1.29 2.20 1.58", "Y -0.65 1.52 2.84", "O -2.86 -1.24 1.12", "O 0.26 3.43 -0.51", "O 2.83 1.91 -0.78", "Al -0.61 1.57 -3.17", "Y -2.11 -3.02 -0.14", "Y -2.24 3.02 -0.11", "O -3.49 1.16 -0.86", "Al -2.13 -1.55 2.88", "Al 2.38 1.51 2.81", "Y 3.99 -0.04 -0.18", "O 2.13 -2.21 2.57", "O -0.30 -2.10 -3.44", "Al -2.13 -1.49 -3.12", "O -1.73 0.31 -3.72", "O -1.77 2.74 -2.53", "O 3.52 0.28 2.25", "O 2.14 -0.91 -3.53", "O 3.45 -1.98 -1.46", "O -2.48 0.27 3.46", "O 1.24 0.91 4.02", "Y 2.42 1.48 -3.24", "O -1.76 -3.34 2.26", "O -2.56 2.80 2.36"]}, "warnings_in_any_run_including_those_set_aside": {"cutoff_below_recommended": "The cutoff of 420 eV is below the recommended 500 eV.", "changed_orbitals": "An atom's p, d or f electrons moved to other orbitals or atoms between two SCF runs.", "barrier_in_doubt": "The path is highest at an end point, so it has no barrier, to the accuracy of force_tolerance.", "neb_end_point": "The first end point is at least 0.296 eV higher than another geometry on the same side of the energy maximum, so the barrier from this end point is underestimated."}, "run_times": ["a first look at one charge, with several r²SCAN relaxations side by side, in our DFT code (81 atoms): 231 s on 16 vCPUs (AMD EPYC).", "a stretch of the search, which is many r²SCAN relaxations and elastic bands, in our DFT code, 2 runs (81 to 321 atoms): 4,232 to 4,254 s each on 16 vCPUs (AMD EPYC).", "r²SCAN single point, in our DFT code, 2 runs (81 atoms): 12 to 15 s each on 16 vCPUs (AMD EPYC).", "r²SCAN single point, at the higher cutoff and on the finer mesh, in our DFT code, 5 runs (321 atoms): 93 to 111 s each on 16 vCPUs (AMD EPYC).", "relaxations in r²SCAN and then in HSE06, in our DFT code, 3 runs (81 atoms): 61 to 92 s each on 16 vCPUs (AMD EPYC).", "elastic bands in r²SCAN and then in HSE06, with their ends' relaxations, in our DFT code, 2 runs (81 atoms): 281 to 315 s each on 16 vCPUs (AMD EPYC).", "HSE06 single point, in our DFT code (81 atoms): 42 s on 16 vCPUs (AMD EPYC).", "r²SCAN single points that test a closed shell against spin-polarised states, in our DFT code, 3 runs (81 to 321 atoms): 39 to 243 s each on 16 vCPUs (AMD EPYC)."]}